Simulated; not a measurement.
{"formula": "NbBr5", "space_group": "P-1", "property": "the band gap as a Kohn–Sham gap plus an explicit derivative discontinuity", "method": {"name": "the GLLB-SC potential, starting from the crystal as relaxed in r²SCAN+rVV10", "program": "GPAW 26.7.0", "run_in": "GLLB-SC", "in_general": "Kuisma and colleagues' potential (2010) models exact exchange, and jumps when an electron is added. It runs self-consistently on the ground state's structure, in any antiferromagnetic order, without spin–orbit coupling. Against measured gaps (Tran and Blaha's list, 2017), at measured cells, ours err by 0.35 eV without bias for 29 common s–p semiconductors. They average 0.8 eV too high for 19 wide-gap insulators, and 0.9 too low for four copper(I) compounds. GPAW gives the levels and the discontinuity, and our own scripts find the band edges. Any check in JDFTx uses pseudopotentials from an atomic solver of our own, since it can't read GPAW's files."}, "structure": {"cell": {"a": 6.485, "b": 7.067, "c": 9.614, "alpha": 108.93, "beta": 90.89, "gamma": 116.15}, "sites": [["Nb", "2i", 0.1073, 0.2225, 0.2236], ["Br", "2i", 0.0763, 0.8139, 0.5621], ["Br", "2i", 0.1236, 0.6156, 0.8516], ["Br", "2i", 0.2479, 0.1873, 0.9547], ["Br", "2i", 0.3105, 0.0051, 0.2484], ["Br", "2i", 0.4559, 0.5861, 0.3348]], "relaxed_in": "r²SCAN+rVV10", "starting_structure": "a measured one from the Crystallography Open Database"}, "values": {"band_gap_in_GLLB-SC_in_eV": 2.71, "excess_of_the_least_direct_gap_over_the_band_gap_in_GLLB-SC_in_eV": 0.07}, "notes_on_the_results": {"notes": ["Band gap in GLLB-SC, by GPAW, on the structure that r²SCAN+rVV10 gave: 2.71 eV, indirect, from a point near k = (−0.15, 0.13, 0.04) to a point near k = (0.27, 0.2, −0.35). The least direct gap is 2.79 eV, at a point near k = (−0.16, 0.08, 0.05). Here k is in the reciprocal axes of the conventional cell.", "The Kohn–Sham levels lie 2.00 eV apart, and the derivative discontinuity raises the empty ones by 0.72 eV.", "Band gap in r²SCAN+rVV10 itself, by our DFT code in the ground state: 1.75 eV, indirect, from a point near k = (0.14, −0.15, 0.04) to a point near k = (0.28, 0.19, −0.35)."]}, "run_times": {"this_calculation": ["GPAW, GLLB-SC ground state and band-edge search (12 atoms, 32 k-points): 4.2 min on 16 vCPUs (Intel Xeon)."]}}